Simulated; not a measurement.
{"formula": "CaWO4", "space_group": "I4_1/amd", "property": "orbital make-up of the electronic states", "method": {"name": "r²SCAN, with Löwdin's projections of the states", "program": "our DFT code", "known_error": "In our tests on 61 crystals, our DFT code and VASP agreed within 0.05 eV on a centre and 1 point on a share nine times in ten, but another choice of orbitals often changes a share by 10 to 60% of itself, and typically moves a centre by 0.1 eV, or by 0.3 for an early metal's d and 0.7 for a metal's p."}, "notes": ["Our DFT code projects the states on free atoms' orbitals, made orthogonal by Löwdin's method, and our own script averages over energy, so counts and shares are approximate.", "A shell's centre is the mean energy of the middle 80% of its filled states, over all its element's atoms, and its marks are the means around their 10% and 90% points. Its count includes its share of the bonds, so a formally empty shell has one too.", "What a shell has below the lowest energy that is counted, as in the 2s bands of N, O and F, is left out, so its count can be short.", "Energies are from the valence-band top, and states are counted down to −12 eV. A shell may have gaps between its marks, so its centre is a mean and needn't be a level. Weight in a distant band can pull a mark far out, and the centre too.", "The shares of the highest filled and the lowest empty state are means over any states that are degenerate with them. Those within 0.3 eV can differ, since a flatter band nearby can outweigh that state.", "The rest of the states lies in shells that aren't named, such as most elements' outer s, or in no orbital, as between the atoms. Most metals' empty p shells aren't projected on, so their neighbours' counts and shares take in part of that weight.", "The empty d shell of Ca is projected on for the shares, and not for the counts.", "The d shell of Ca is wide enough to take in part of the neighbours' states, so its weight in the filled states can be too high.", "These states are calculated without spin–orbit coupling, which would split W 5d.", "The remaining notes are on the crystal's structure and ground state.", "In a wide-gap oxide of Ti, V, Nb, Ta, Mo or W, the gap in r²SCAN is typically 0 to 15% below the measured edge of absorption, by our tests."], "caution": "The crystal's structure or ground state is in some doubt; see the notes after the results.", "structure": {"origin_choice": 2, "cell": {"a": 7.367, "c": 6.648}, "sites": [["Ca", "4a", 0, 0.75, 0.125], ["W", "4b", 0, 0.25, 0.375], ["O", "16h", 0, 0.06, 0.2103]], "relaxed_in": "r²SCAN", "starting_structure": "a guess, made by putting other elements into a known structure and scaling its cell"}, "values": {"filled_shells": {"W 5d": {"electrons_per_atom": 3.2, "centre_eV": -3.31, "lower_mark_eV": -3.9, "upper_mark_eV": -2.6}, "O 2p": {"electrons_per_atom": 4.9, "centre_eV": -1.72, "lower_mark_eV": -3.6, "upper_mark_eV": -0.3}}, "shares_within_0.3_eV_of_the_valence_band_top_percent": {"O 2p": 98, "Ca 3d": 1, "the rest": 1}, "shares_within_0.3_eV_of_the_conduction_band_bottom_percent": {"W 5d": 55, "O 2p": 22, "Ca 3d": 19, "the rest": 4}, "shares_of_the_highest_filled_state_percent": {"O 2p": 99, "the rest": 1}, "shares_of_the_lowest_empty_state_percent": {"W 5d": 54, "Ca 3d": 24, "O 2p": 19, "the rest": 3}}, "ground_state": {"method": "r²SCAN", "program": "our DFT code", "energy_above_hull_meV_per_atom": 55, "magnetic_order": "none"}, "notes_on_the_results": {"notes": ["The remaining notes are on the crystal's structure and ground state.", "The crystal lies 55 meV per atom above another structure of this formula, a measured one (COD 9009627) in space group I4_1/a."]}, "run_times": {"this_property": ["Our DFT code, r²SCAN single point with density of states, 2 runs (12 atoms, 5×5×5 k-mesh, 11×11×11 k-mesh for the density of states): 9 to 11 s each on 16 vCPUs (AMD EPYC).", "Of these, the runs added for the analysis of the shells (methods run: r²SCAN) used 2.4 vCPU-minutes.", "Of these, the runs added for the analysis of the band edges (methods run: r²SCAN) used 2.9 vCPU-minutes.", "A calculation may also rest on runs that weren't added for it."]}}